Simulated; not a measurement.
{"formula": "Pd5GaP", "space_group": "P4/mmm", "property": "Seebeck coefficient against doping and temperature", "of": {"carriers": "holes"}, "method": {"name": "Boltzmann equation at a constant relaxation time, on r²SCAN's bands with spin–orbit coupling", "program": "The DFT code and BoltzTraP2 26.3.1", "known_error": "In our tests on six undoped semimetals at 300 K, it had the wrong sign in four, and missed the measured coefficients by 9 to 177 μV/K. In later tests with the DFT code on ScAs and WSi₂, whose bands overlap by over 1 eV, it had the right signs, and missed their small coefficients by up to 7 μV/K. Our only test on a doped crystal whose bands overlap by over 0.1 eV in r²SCAN was Cu₃SbSe₄, which is really a semiconductor, and there it missed measured coefficients by up to 340 μV/K."}, "notes": ["Each mass is that of one parabolic band with as many holes and the same conductivity or Seebeck coefficient. Those are of the holes alone, and count the undoped crystal's own among them.", "The values without an axis are for grains of all orientations side by side.", "While one sign of carrier conducts, the coefficient depends on how the relaxation time changes with energy, and not on its length. The second set of values has scattering in proportion to the density of states, which in doped crystals missed measurements by more, nearly always falling short, and sometimes had the wrong sign. Among undoped semimetals it had the measured sign in CoSi, NbP, NbAs, TaAs and ScAs, but on r²SCAN's bands not in Fe₂VAl.", "Doping only moves the Fermi level in the static crystal's bands, which is crude at 10²¹ per cm³. Phonon drag and polarons are left out, and whether the crystal can be so doped or so heated isn't calculated."], "caution": "Some of these results are doubtful; see the notes after them.", "structure": {"cell": {"a": 3.899, "c": 6.795}, "sites": [["Pd", "1a", 0, 0, 0], ["Pd", "4i", 0, 0.5, 0.291], ["Ga", "1c", 0.5, 0.5, 0], ["P", "1b", 0, 0, 0.5]], "relaxed_in": "r²SCAN", "starting_structure": "a calculated one from the Materials Project"}, "values": {"net_doping_per_cm3": [1e+18, 1e+19, 1e+20, 1e+21], "seebeck_coefficient_microvolt_per_K": {"300 K": [-2, -2, -2, 0], "600 K": [-4, -4, -4, 2], "900 K": [-5, -5, -4, 6]}, "seebeck_coefficient_with_scattering_by_density_of_states_microvolt_per_K": {"300 K": [8, 7, 6, -4], "600 K": [11, 11, 10, -5], "900 K": [12, 12, 11, -4]}, "seebeck_coefficient_by_axis_microvolt_per_K": {"a": {"300 K": [-3, -3, -3, -1], "600 K": [-6, -6, -6, 1], "900 K": [-8, -8, -7, 4]}, "c": {"300 K": [-1, -1, -1, 1], "600 K": [-2, -2, -1, 5], "900 K": [-1, 0, 0, 8]}}, "conductivity_over_relaxation_time_1e18_per_ohm_m_s": {"300 K": [200, 200, 200, 190], "600 K": [200, 200, 200, 200], "900 K": [200, 200, 200, 200]}, "conductivity_over_relaxation_time_by_axis_1e18_per_ohm_m_s": {"a": {"300 K": [170, 170, 170, 170], "600 K": [180, 180, 180, 170], "900 K": [180, 180, 180, 180]}, "c": {"300 K": [250, 250, 250, 250], "600 K": [250, 250, 250, 250], "900 K": [250, 250, 250, 250]}}, "undoped_seebeck_coefficient_microvolt_per_K": {"300 K": -2, "600 K": -4, "900 K": -5}, "undoped_seebeck_coefficient_with_scattering_by_density_of_states_microvolt_per_K": {"300 K": 8, "600 K": 11, "900 K": 12}, "undoped_seebeck_coefficient_by_axis_microvolt_per_K": {"a": {"300 K": -3, "600 K": -6, "900 K": -8}, "c": {"300 K": -1, "600 K": -2, "900 K": -1}}, "undoped_conductivity_over_relaxation_time_1e18_per_ohm_m_s": {"300 K": 200, "600 K": 200, "900 K": 200}, "undoped_conductivity_over_relaxation_time_by_axis_1e18_per_ohm_m_s": {"a": {"300 K": 170, "600 K": 180, "900 K": 180}, "c": {"300 K": 250, "600 K": 250, "900 K": 250}}, "undoped_carriers_of_each_sign_per_cm3": {"300 K": 1.7e+21, "600 K": 1.7e+21, "900 K": 1.8e+21}, "fermi_level_below_the_valence_band_top_eV": {"300 K": [1.03, 1.03, 1.04, 1.16], "600 K": [1.03, 1.03, 1.04, 1.16], "900 K": [1.04, 1.04, 1.05, 1.16]}, "conductivity_mass_in_electron_masses": {"300 K": [0.4, 0.4, 0.4, 0.46], "600 K": [0.4, 0.4, 0.41, 0.46], "900 K": [0.41, 0.41, 0.42, 0.46]}, "seebeck_mass_in_electron_masses": {"300 K": [0.28, 0.28, 0.28, 0.38], "600 K": [0.31, 0.31, 0.32, 0.48], "900 K": [0.38, 0.38, 0.39, 0.57]}, "highest_power_factor_over_relaxation_time_1e10_W_per_m_K2_s": {"300 K": 4e-05, "600 K": 0.12, "900 K": 0.69}, "doping_at_that_power_factor_per_cm3": {"300 K": 1e+21, "600 K": 1e+21, "900 K": 1e+21}, "seebeck_coefficient_at_that_power_factor_microvolt_per_K": {"300 K": 0, "600 K": 2, "900 K": 6}, "overlap_of_these_bands_eV": 1.92}, "ground_state": {"method": "r²SCAN", "program": "dft", "energy_above_hull_meV_per_atom": 0, "magnetic_order": "none"}, "notes_on_the_results": {"notes": ["The undoped crystal's own electrons and holes change the coefficient by 10 μV/K or more up to 10²⁰ per cm³ at 300 K, up to 10²¹ at 600 K and up to 10²¹ at 900 K, and the second set's often at heavier doping and lower temperature too. Those values, of which some even have their sign reversed, hang on the overlap, and on giving electrons and holes the same relaxation time. r²SCAN can close a real gap.", "The bands have an overlap of 1.92 eV, against an overlap of 1.89 eV without spin–orbit coupling. A narrow gap or an overlap can change much with the method, and these results with it.", "Within 0.3 eV of their top, the valence bands have maxima at a point near k = (0, 0, 0.37) (2 valleys). Here k is in the reciprocal axes of the conventional cell. Valleys with a barrier of under 15 meV between them count as one.", "BoltzTraP2 interpolated the bands from 818 k-points that symmetry leaves distinct, and misses further points in and around the overlap by about 12 meV.", "If the real crystal has a gap, even HSE06 may leave it too narrow or closed, since the structure was relaxed without one, which can move the bonds that set it.", "The undoped values hang on the overlap, and the coefficient above all on the assumption that electrons and holes have the same relaxation time. At 300, 600 and 900 K the two sets disagree even in its sign, so the bands alone don't settle it.", "The highest power factor is sought among the dopings of 10¹⁷ to 10²¹ per cm³ that give the coefficient the carriers' own sign, and leave the Fermi level within 0.5 eV of the overlap. At 300, 600 and 900 K it is still rising at one of those limits. At 300, 600 and 900 K its coefficient is under 100 μV/K in size, so the carriers' own conduction of heat would leave a poor thermoelectric."]}, "run_times": {"this_property": ["r²SCAN+SOC single point with band energies, 4 runs (7 atoms, 486 k-points): from 13 s (bands at 50 k-points) to 33 s (bands at 263 k-points) on 16 vCPUs (AMD EPYC), summing to 1.7 min.", "BoltzTraP2, band interpolation and Boltzmann transport (7 atoms, 13 bands, 818 irreducible k-points): 30 s on 4 vCPUs (Intel Xeon).", "BoltzTraP2, band interpolation and search for valleys (7 atoms, 13 bands, 818 irreducible k-points): 24 s on 4 vCPUs (Intel Xeon).", "Together these used 31 vCPU-minutes."]}}